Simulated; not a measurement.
{"formula": "W2Rh3Ir3", "space_group": "P-6m2", "property": "relaxed structure and formation energy", "method": {"name": "r²SCAN", "program": "dft", "known_error": "On alloys and other crystals with few anions or none in our tests, it missed measured formation enthalpies by 0.05 eV per atom and volumes by 1.5% on average. Its competing phases and elements may have used any of our builds. Put on one zero, their energies agreed within 0.13 meV per atom in nine of ten, but about one magnetic run in fifty ended in another state."}, "notes": ["A learned potential took the relaxation's first steps, and DFT finished it. No distortion of lower symmetry was looked for, except any that an order of spins or orbitals brings, so the crystal may be unstable against one.", "The values with spin–orbit coupling rest on a further run, with no atom moved. All the others leave it out.", "The hull is built from a list of measured and predicted phases of these elements, in the same method. Most of those were relaxed by a learned potential and then loosely by DFT, which in a few left the potential's cell as it was.", "In our tests the cohesive energies of 22 transition metals missed by 0.4 eV per atom on average, and a compound carries its elements' errors in proportion.", "The states at the Fermi level are averaged over about 0.1 eV.", "A label such as W1 counts that element's sites, in the structure's order.", "The formation energy is relative to bcc W, fcc Rh and fcc Ir."], "values": {"formation_energy_eV_per_atom": -0.336, "energy_above_hull_meV_per_atom": 0, "cohesive_energy_eV_per_atom": 7.04, "band_gap_eV": 0.0, "states_at_fermi_level_per_eV_per_atom": 0.67, "unenhanced_sommerfeld_coefficient_mJ_per_K2_per_mol_of_atoms": 1.57, "density_g_per_cm3": 18.26, "volume_Å3_per_atom": 14.24, "magnetic_order": "none", "formation_energy_with_spin_orbit_eV_per_atom": -0.332, "band_gap_with_spin_orbit_eV": 0.0, "states_at_fermi_level_with_spin_orbit_per_eV_per_atom": 0.66, "dimensions_of_bonding": 3, "is_polar": false, "nearest_neighbours_Å": {"Rh–Ir": 2.7, "W–Ir": 2.7, "W–Rh": 2.7}, "neighbours": {"W1": "6 Ir at 2.70 Å and 6 Rh at 2.74 Å [anticuboctahedron]", "W2": "6 Rh at 2.70 Å and 6 Ir at 2.74 Å [anticuboctahedron]", "Rh": "4 W (2 at 2.70 and 2 at 2.74 Å), 4 Ir at 2.70 Å and 4 Rh (2 at 2.74 and 2 at 2.75 Å) [anticuboctahedron]", "Ir": "4 Rh at 2.70 Å, 4 W (2 at 2.70 and 2 at 2.74 Å) and 4 Ir (2 at 2.73 and 2 at 2.76 Å) [anticuboctahedron]"}, "shortest_distances_of_other_pairs_Å": {"W–W": 3.85}, "lowest_mixture_of_other_formulas": [{"formula": "WRhIr2", "space_group": "Ama2", "share_of_atoms": 0.5, "formation_energy_eV_per_atom": -0.35, "structure_is_from": "OQMD"}, {"formula": "WRh2Ir", "space_group": "Ama2", "share_of_atoms": 0.5, "formation_energy_eV_per_atom": -0.32, "structure_is_from": "OQMD"}], "energy_above_that_mixture_meV_per_atom": -1}, "structure": {"cell": {"a": 5.486, "c": 4.371}, "sites": [["W", "1a", 0, 0, 0], ["W", "1d", "1/3", "2/3", 0.5], ["Rh", "3j", 0.4997, 0.5003, 0], ["Ir", "3k", 0.8325, 0.1675, 0.5]], "relaxed_in": "r²SCAN", "before_relaxation": {"source": "a calculated one from the Open Quantum Materials Database", "space_group": "P-6m2", "cell": {"a": 5.529, "c": 4.401}, "sites": [["W", "1a", 0, 0, 0], ["W", "1d", "1/3", "2/3", 0.5], ["Rh", "3j", 0.4997, 0.5003, 0], ["Ir", "3k", 0.8325, 0.1675, 0.5]]}}, "notes_on_the_results": {"notes": ["Another structure of this formula, one from OQMD in space group Amm2, lies 2 meV per atom below the crystal, which counts as a tie, and has nearly the same volume.", "No lower state came from starting with parallel or opposed spins."]}, "run_times": {"relaxation_and_ground_state": ["The learned potential PET-MAD, first guess at the structure, which DFT may not use (8 atoms): 10 s on 4 vCPUs (Intel Xeon).", "r²SCAN single point, 9 runs: from 6 s (8 atoms, 392 k-points, light settings) to 47 s (16 atoms, 196 k-points, spin-polarised, light settings) on 4 vCPUs, summing to 3.6 min.", "r²SCAN single point, 3 runs (16 atoms, spin-polarised, light settings): from 18 s (192 k-points) to 33 s (196 k-points) on 16 vCPUs, summing to 70 s.", "r²SCAN relaxation (8 atoms, 441 k-points, 5 steps): 29 s on 4 vCPUs (Intel Xeon).", "r²SCAN relaxation (8 atoms, 891 k-points, 4 steps): 7 s on 16 vCPUs (AMD EPYC).", "r²SCAN single point with band energies (8 atoms, 441 k-points, bands at 166 k-points): 20 s on 4 vCPUs (AMD EPYC).", "r²SCAN single point with density of states (8 atoms, 189 k-points, 1,512-point k-mesh for the density of states): 13 s on 4 vCPUs (AMD EPYC).", "r²SCAN+SOC single point with density of states (8 atoms, 189 k-points, 1,512-point k-mesh for the density of states): 14 s on 16 vCPUs (AMD EPYC).", "Together these used 43 vCPU-minutes."]}}